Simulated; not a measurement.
{"formula": "Ba3YIr2O9", "space_group": "P-3m1", "property": "orbital make-up of the electronic states", "method": {"name": "r²SCAN, with Löwdin's projections of the states", "program": "our DFT code", "known_error": "In our tests on 61 crystals, our DFT code and VASP agreed within 0.05 eV on a centre and 1 point on a share nine times in ten, but another choice of orbitals often changes a share by 10 to 60% of itself, and typically moves a centre by 0.1 eV, or by 0.3 for an early metal's d and 0.7 for a metal's p."}, "notes": ["Our DFT code projects the states on free atoms' orbitals, made orthogonal by Löwdin's method, and our own script averages over energy, so counts and shares are approximate.", "A shell's centre is the mean energy of the middle 80% of its filled states, over all its element's atoms, and its marks are the means around their 10% and 90% points. Its count includes its share of the bonds, so a formally empty shell has one too.", "What a shell has below the lowest energy that is counted, as in the 2s bands of N, O and F, is left out, so its count can be short.", "Energies are from the Fermi level, and states are counted down to −12 eV, or −17 for Ba 5p. A shell may have gaps between its marks, so its centre is a mean and needn't be a level. Weight in a distant band can pull a mark far out, and the centre too.", "Densities of states are of both spins, and are converged to about 5%, except beside narrow peaks and in dips. Those at the Fermi level are averaged over about 0.1 eV, so beside a steep edge they take in its tail.", "The rest of the states lies in shells that aren't named, such as most elements' outer s, or in no orbital, as between the atoms. Most metals' empty p shells aren't projected on, so their neighbours' counts and shares take in part of that weight.", "The empty d shell of Ba is projected on for the shares, and not for the counts.", "The d shells of Ba and Y are wide enough to take in part of the neighbours' states, so their weight in the filled states and at the Fermi level can be too high.", "These states are calculated without spin–orbit coupling, which would split Ba 5p and Ir 5d.", "The remaining notes are on the crystal's structure and ground state.", "Without a U, r²SCAN can turn an insulating oxide or halide with moments into a metal.", "The magnetic orders were compared without spin–orbit coupling, which is strong on Ir, and can change which is lowest.", "r²SCAN can give a metal moments that are too large, or that the real one lacks, and can choose the wrong order."], "caution": "The crystal's structure or ground state is in some doubt; see the notes after the results.", "structure": {"cell": {"a": 5.827, "c": 7.153}, "sites": [["Ba", "1a", 0, 0, 0], ["Ba", "2d", "1/3", "2/3", 0.3274], ["Y", "1b", 0, 0, 0.5], ["Ir", "2d", "1/3", "2/3", 0.8421], ["O", "3e", 0.5, 0, 0], ["O", "6i", 0.1767, 0.8233, 0.6811]], "relaxed_in": "r²SCAN", "starting_structure": "a calculated one from the Alexandria database"}, "values": {"filled_shells": {"Ba 5p": {"electrons_per_atom": 5.9, "centre_eV": -12.23, "lower_mark_eV": -12.5, "upper_mark_eV": -11.1}, "Y 4d": {"electrons_per_atom": 1.3, "centre_eV": -4.09, "lower_mark_eV": -6.5, "upper_mark_eV": -1.7}, "Ir 5d": {"electrons_per_atom": 6.5, "centre_eV": -4.34, "lower_mark_eV": -7.3, "upper_mark_eV": -0.6}, "O 2p": {"electrons_per_atom": 5.0, "centre_eV": -3.86, "lower_mark_eV": -6.6, "upper_mark_eV": -1.7}}, "states_at_the_fermi_level_per_eV_per_atom": 0.21, "mean_states_per_eV_per_atom_in_ranges_from_the_fermi_level": {"−1.5 to 0 eV": 0.34, "−0.3 to 0 eV": 0.17, "0 to 0.3 eV": 0.42, "0 to 1.5 eV": 0.13}, "shares_at_the_fermi_level_percent": {"Ir 5d": 55, "O 2p": 38, "Ba 5d": 4, "Y 4d": 1, "the rest": 2}, "states_at_the_fermi_level_per_eV_per_atom_of_its_element": {"Ba 5d": 0.045, "Y 4d": 0.029, "Ir 5d": 0.88, "O 2p": 0.13}}, "ground_state": {"method": "r²SCAN", "program": "our DFT code", "energy_above_hull_meV_per_atom": 18, "magnetic_order": "ferromagnetic"}, "notes_on_the_results": {"notes": ["Within 1.5 eV of the Fermi level the density of states, per eV and atom and averaged over about 0.1 eV, is highest (0.70) at −0.60 eV. It stays above half of that from −1.03 to −0.43 eV. Unaveraged, it is under 0.002, as in a gap or a very light band, from about +0.52 to +1.57 eV.", "The remaining notes are on the crystal's structure and ground state.", "The crystal lies 18 meV per atom above another structure of this formula, one from the Materials Project in space group P6_3/mmc.", "The Ir ions lie on a symmetry axis and, by a rough count from the net moment, may have their d level partly filled, and no run started from a Jahn–Teller distortion that alternates from ion to ion. So r²SCAN could have missed a gap that needs such a distortion, or an order of the orbitals or charges.", "Spin–orbit coupling takes the ground state's density of states at the Fermi level from 0.21 to 0.28 per eV per atom."]}, "run_times": {"this_property": ["Our DFT code, r²SCAN single point with density of states, 2 runs (15 atoms, 245 k-points, 1,521-point k-mesh for the density of states, spin-polarised): 35 to 48 s each on 16 vCPUs (AMD EPYC).", "Of these, the runs added for the analysis of the shells (methods run: r²SCAN) used 9.3 vCPU-minutes.", "Of these, the runs added for the analysis of the Fermi level (methods run: r²SCAN) used 13 vCPU-minutes.", "A calculation may also rest on runs that weren't added for it."]}}